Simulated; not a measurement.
{"material": "amorphous Hf₀.₉Si₀.₁O₂ on Ge₇Sn", "family": "amorphous insulators on silicon, germanium and other cubic channels", "design": {"channel": "Ge7Sn", "host": "Hf", "guest": "Si", "share": 0.1, "nitrogen": 0}, "what": "one cell of amorphous Hf₀.₉Si₀.₁O₂", "formula": "Hf30O66Si3", "method": "Quenched from the melt with the learned potential PET-MAD, which also gave the vibrations, and relaxed with its cell in r²SCAN (our DFT code). The gap with vibrations is from one snapshot, so its difference from the gap at rest is noisy. A gap is at Γ. It passes over one filled level for every 20 anions, and up to as many empty ones that are spread over fewer than ten atoms. The optical permittivity is from r²SCAN in VASP.", "check_against_measurements": {"summary": "This method failed its check, against internal photoemission from one group on 12 channels and photoemission from seven groups on silicon. Between channels, a change in the insulator's conduction edge over the channel's valence edge was 0.68 eV off (root mean square), where 0.5 was allowed and predicting no change gives 0.70. A change of insulator was 0.69 eV off for electrons, against 0.64, and 0.87 for holes, against 0.92. Without silica, both were about twice as far off as predicting no change. Against internal photoemission, the conduction edges of insulators other than silica lay 0.5 eV too low on silicon, on average, and 0.5 eV too high on germanium. Barriers for holes were 0.7 eV too high on average, and Al₂O₃'s and HfO₂'s on silicon 0.9 to 2.3 eV too high. Nine of the alloy channels weren't compared, SiGe among them. The channel's gap, which the barrier for electrons subtracts, is unchecked, as are the density, the permittivity and the bonds.", "properties": {}}, "caveats": ["By our own rule, a cell is partly crystallised if its cations' strongest Bragg peak is over half a perfect crystal's. Glassy ones have 0.15 to 0.4 of it, and some lie between.", "The hybrid's gaps of these glasses can miss those of real films by about 2 eV either way. Silica's is 9.9 eV against a measured 8.9 (Afanas'ev and Stesmans, 2000)."], "quench_ps": 13.8, "partly_crystallised": false, "density_g_cm3": 8.449, "optical_permittivity_zz": 3.996, "gap_ev": {"r2scan": 4.691, "hse06": 5.808, "dielectric_dependent_pbe0": 6.571, "dielectric_dependent_pbe0_with_vibrations": 6.356}, "cations": {"Hf": {"anions_around": 6.5, "median_bond_angstrom": 2.111}, "Si": {"anions_around": 4.0, "median_bond_angstrom": 1.632}}, "largest_force_left_ev_angstrom": 0.061, "structure_from_learned_potential": {"lattice_angstrom": [[10.867, 0.0, 0.0], [0.0, 10.867, 0.0], [0.0, 0.0, 10.867]], "sites_fractional": [["O", 0.6539, 0.422, 0.6425], ["O", 0.8024, 0.8141, 0.2938], ["O", 0.7592, 0.7413, 0.0734], ["Hf", 0.0237, 0.7367, 0.7171], ["Hf", 0.8497, 0.8988, 0.1414], ["O", 0.1709, 0.0526, 0.2724], ["Hf", 0.7394, 0.0209, 0.6612], ["Hf", 0.8235, 0.1907, 0.2907], ["O", 0.453, 0.7129, 0.9001], ["O", 0.3301, 0.9355, 0.5186], ["Hf", 0.1277, 0.8153, 0.9863], ["O", 0.1378, 0.0702, 0.5017], ["O", 0.2368, 0.3962, 0.8966], ["Hf", 0.3438, 0.0274, 0.9827], ["O", 0.4429, 0.3287, 0.808], ["O", 0.1312, 0.0134, 0.0012], ["O", 0.7347, 0.9543, 0.0008], ["Si", 0.3402, 0.7579, 0.8216], ["O", 0.5065, 0.951, 0.0782], ["O", 0.9203, 0.0652, 0.1456], ["Hf", 0.3542, 0.4371, 0.3654], ["Hf", 0.3298, 0.1091, 0.4207], ["O", 0.275, 0.1146, 0.821], ["O", 0.424, 0.998, 0.2995], ["O", 0.156, 0.6886, 0.5828], ["O", 0.4132, 0.3922, 0.1854], ["O", 0.0449, 0.8912, 0.8262], ["O", 0.5558, 0.5399, 0.3073], ["Hf", 0.6734, 0.6793, 0.2492], ["O", 0.7348, 0.6371, 0.4292], ["Hf", 0.5989, 0.9739, 0.4035], ["O", 0.1517, 0.6328, 0.083], ["Hf", 0.6083, 0.4044, 0.1887], ["O", 0.7586, 0.9254, 0.5005], ["Hf", 0.6307, 0.3319, 0.8154], ["Hf", 0.284, 0.2912, 0.7115], ["Hf", 0.4032, 0.9902, 0.6917], ["O", 0.6031, 0.6861, 0.6404], ["O", 0.2839, 0.8941, 0.8533], ["Hf", 0.3076, 0.7513, 0.5084], ["O", 0.5596, 0.9788, 0.5951], ["O", 0.5248, 0.1472, 0.4289], ["Hf", 0.6293, 0.2706, 0.5197], ["Hf", 0.824, 0.589, 0.9787], ["Hf", 0.5891, 0.5566, 0.5136], ["Hf", 0.9852, 0.1822, 0.5564], ["O", 0.9565, 0.09, 0.3807], ["O", 0.0109, 0.8114, 0.1307], ["O", 0.7925, 0.1735, 0.5013], ["O", 0.7777, 0.4266, 0.8916], ["O", 0.2484, 0.4159, 0.5802], ["O", 0.5015, 0.9689, 0.852], ["O", 0.9735, 0.6816, 0.9061], ["O", 0.8467, 0.6808, 0.6575], ["O", 0.9897, 0.6305, 0.4004], ["O", 0.6985, 0.6643, 0.8609], ["Hf", 0.597, 0.8166, 0.9613], ["Hf", 0.1105, 0.5288, 0.9108], ["O", 0.9769, 0.8569, 0.5925], ["O", 0.3623, 0.1599, 0.606], ["Hf", 0.8655, 0.3009, 0.0076], ["O", 0.9142, 0.0883, 0.7083], ["O", 0.0077, 0.2034, 0.9479], ["O", 0.7284, 0.1956, 0.9145], ["O", 0.2816, 0.2732, 0.3657], ["O", 0.4915, 0.3881, 0.4794], ["O", 0.7223, 0.8678, 0.7637], ["O", 0.2743, 0.7627, 0.3171], ["O", 0.9692, 0.4608, 0.0072], ["O", 0.283, 0.8662, 0.0836], ["O", 0.7239, 0.2528, 0.1333], ["O", 0.7003, 0.3267, 0.346], ["O", 0.6431, 0.1848, 0.6915], ["O", 0.0545, 0.5324, 0.726], ["O", 0.7439, 0.5234, 0.1451], ["O", 0.6994, 0.0461, 0.2484], ["O", 0.5624, 0.3955, 0.0018], ["Hf", 0.3837, 0.3316, 0.0036], ["Hf", 0.0743, 0.081, 0.8251], ["O", 0.0453, 0.8588, 0.3646], ["O", 0.2623, 0.1972, 0.0697], ["O", 0.1933, 0.5347, 0.3589], ["O", 0.3788, 0.7845, 0.6813], ["Hf", 0.0918, 0.1518, 0.1286], ["O", 0.5514, 0.8035, 0.3476], ["Hf", 0.1119, 0.6874, 0.2662], ["Hf", 0.6389, 0.0994, 0.0534], ["Si", 0.0784, 0.0021, 0.3795], ["Hf", 0.8771, 0.7713, 0.465], ["O", 0.5364, 0.7244, 0.1228], ["O", 0.9597, 0.2821, 0.1854], ["O", 0.4113, 0.6065, 0.4843], ["O", 0.9905, 0.3546, 0.5059], ["Hf", 0.4149, 0.838, 0.2106], ["O", 0.2093, 0.6849, 0.8459], ["O", 0.4768, 0.1692, 0.002], ["Si", 0.7178, 0.7225, 0.7231], ["Hf", 0.0937, 0.5027, 0.5329], ["O", 0.107, 0.2224, 0.7]]}, "structure_after_r2scan": {"lattice_angstrom": [[10.852, -0.023, 0.064], [-0.023, 11.027, 0.046], [0.064, 0.046, 10.667]], "sites_fractional": [["O", 0.6519, 0.4174, 0.6425], ["O", 0.7946, 0.8177, 0.295], ["O", 0.7649, 0.7431, 0.0701], ["Hf", 0.0271, 0.7394, 0.7158], ["Hf", 0.8511, 0.8995, 0.1411], ["O", 0.1713, 0.0497, 0.2758], ["Hf", 0.7351, 0.0187, 0.6672], ["Hf", 0.8228, 0.1899, 0.294], ["O", 0.4567, 0.7228, 0.9001], ["O", 0.3326, 0.9378, 0.5144], ["Hf", 0.1294, 0.818, 0.986], ["O", 0.1352, 0.0667, 0.5088], ["O", 0.2373, 0.3987, 0.899], ["Hf", 0.347, 0.0297, 0.9827], ["O", 0.4421, 0.3254, 0.8067], ["O", 0.1325, 0.0138, 0.002], ["O", 0.7389, 0.958, 0.9984], ["Si", 0.3438, 0.7632, 0.8195], ["O", 0.5106, 0.9493, 0.0743], ["O", 0.9207, 0.0648, 0.1461], ["Hf", 0.3459, 0.4324, 0.3721], ["Hf", 0.3283, 0.1074, 0.4139], ["O", 0.2756, 0.1152, 0.8189], ["O", 0.4246, 0.9983, 0.2918], ["O", 0.1608, 0.6929, 0.5786], ["O", 0.413, 0.3905, 0.1881], ["O", 0.048, 0.8915, 0.8259], ["O", 0.5563, 0.5401, 0.3073], ["Hf", 0.6726, 0.6788, 0.2472], ["O", 0.7331, 0.6371, 0.4289], ["Hf", 0.5956, 0.9714, 0.4042], ["O", 0.152, 0.6355, 0.0837], ["Hf", 0.608, 0.4038, 0.1917], ["O", 0.757, 0.9256, 0.5049], ["Hf", 0.6321, 0.3305, 0.8176], ["Hf", 0.2838, 0.2917, 0.7084], ["Hf", 0.3984, 0.9953, 0.6904], ["O", 0.6012, 0.679, 0.6395], ["O", 0.2871, 0.8983, 0.8478], ["Hf", 0.3159, 0.7514, 0.5069], ["O", 0.5596, 0.9829, 0.5953], ["O", 0.5242, 0.1446, 0.4226], ["Hf", 0.6237, 0.2659, 0.5204], ["Hf", 0.8253, 0.5872, 0.9773], ["Hf", 0.5875, 0.5505, 0.5123], ["Hf", 0.9835, 0.1835, 0.558], ["O", 0.9566, 0.0892, 0.3834], ["O", 0.0114, 0.8129, 0.1314], ["O", 0.7905, 0.1732, 0.5017], ["O", 0.781, 0.425, 0.8896], ["O", 0.2457, 0.4142, 0.5724], ["O", 0.504, 0.9786, 0.8477], ["O", 0.9759, 0.6813, 0.9058], ["O", 0.8463, 0.6827, 0.6575], ["O", 0.9867, 0.632, 0.4047], ["O", 0.6967, 0.6558, 0.8618], ["Hf", 0.6034, 0.8213, 0.9561], ["Hf", 0.1145, 0.5324, 0.9137], ["O", 0.9747, 0.8572, 0.5933], ["O", 0.3616, 0.1633, 0.6009], ["Hf", 0.8689, 0.3015, 0.0076], ["O", 0.9126, 0.0857, 0.7106], ["O", 0.0105, 0.2034, 0.9482], ["O", 0.7335, 0.1963, 0.9153], ["O", 0.2748, 0.2699, 0.3627], ["O", 0.4883, 0.3835, 0.4792], ["O", 0.7119, 0.8593, 0.7677], ["O", 0.2737, 0.7623, 0.3157], ["O", 0.9711, 0.4615, 0.0074], ["O", 0.2853, 0.8673, 0.0805], ["O", 0.7245, 0.2536, 0.1358], ["O", 0.7011, 0.3286, 0.3498], ["O", 0.6418, 0.1827, 0.6946], ["O", 0.0573, 0.5362, 0.725], ["O", 0.742, 0.5248, 0.1444], ["O", 0.7, 0.046, 0.249], ["O", 0.5637, 0.3933, 0.001], ["Hf", 0.3842, 0.3297, 0.005], ["Hf", 0.0744, 0.0806, 0.8247], ["O", 0.04, 0.8598, 0.364], ["O", 0.2639, 0.1945, 0.0695], ["O", 0.1895, 0.5345, 0.3555], ["O", 0.3865, 0.7889, 0.6779], ["Hf", 0.0919, 0.1504, 0.1304], ["O", 0.5439, 0.8021, 0.3535], ["Hf", 0.1116, 0.6881, 0.2682], ["Hf", 0.6415, 0.0996, 0.0555], ["Si", 0.0762, 0.9997, 0.3853], ["Hf", 0.8722, 0.7724, 0.4663], ["O", 0.5396, 0.7269, 0.1223], ["O", 0.9612, 0.2797, 0.1879], ["O", 0.4089, 0.6006, 0.4879], ["O", 0.9897, 0.3549, 0.5076], ["Hf", 0.4162, 0.8376, 0.2085], ["O", 0.2136, 0.6895, 0.8453], ["O", 0.48, 0.1698, 0.0064], ["Si", 0.7144, 0.7161, 0.723], ["Hf", 0.0883, 0.5043, 0.5319], ["O", 0.1068, 0.2232, 0.7004]]}, "run_times": ["r²SCAN and HSE06 on the channel's crystal in our DFT code (8 atoms): 55 s on 16 vCPUs (Intel Xeon).", "melt, quench and vibrations of the glass with PET-MAD, 6 runs (99 atoms): 1,576 to 2,757 s each on 4 vCPUs (AMD EPYC).", "r²SCAN relaxation of the glass in our DFT code, 6 runs (99 atoms): 158 to 299 s each on 16 vCPUs (AMD EPYC, Intel Xeon).", "levels of the glass in our DFT code, once with HSE06 and twice with dielectric-dependent PBE0, 6 runs (99 atoms): 419 to 753 s each on 16 vCPUs (AMD EPYC, Intel Xeon).", "melt and quench of the insulator on the channel with PET-MAD, 10 runs (233 atoms): 817 to 1,363 s each on 16 vCPUs (AMD EPYC, Intel Xeon).", "r²SCAN relaxation of the stack in our DFT code, 10 runs (233 atoms): 381 to 1,244 s each on 16 vCPUs (AMD EPYC, Intel Xeon)."]}